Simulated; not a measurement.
{"fragment": "NH2", "formula": "H2N", "face": "CoAl(110)", "about": "Part of a network of reactions for the thermal atomic layer deposition of CoAl on itself. The slab was cut from the crystal at rev-vdW-DF2's lattice (a = 2.839 Å), and is 6.2 Å thick, with its lowest 50% of atoms held and Al and Co outermost. It's the face that NiAl and RhAl have lowest in rev-vdW-DF2, and its surface energy is 5% above that of CoAl's own lowest, (210), at the middle of the film's range of chemical potentials. In rev-vdW-DF2's tests of this slab with Cl, CO and an adatom, a finer k-mesh than the energies' moved an energy of adsorption by up to 0.02 eV (0.8%), a wider cell (where the site was the same) by 0.006 eV (0.3%), and more held layers by 0.04 eV (1.9%), where the percentages are of those energies' mean size. The clean slab has no moment in rev-vdW-DF2, but r²SCAN+rVV10 has a magnetic state that is 41 meV an atom lower, which isn't used.", "method": "Plane-wave PAW DFT. rev-vdW-DF2 made the structures and vibrations, from starts that learned potentials proposed, and r²SCAN+rVV10, optB88-vdW and RPBE are single points on those structures. optB88-vdW is close kin to rev-vdW-DF2, so their agreement shows little, and RPBE has no dispersion, so it binds large fragments too weakly. A star marks what is adsorbed. Each fragment is alone in its cell on a clean face, where a film that grows is crowded and rough. Energies are electronic, with no zero-point energy unless they say so. The slab is Al32Co32, with its lowest 32 atoms held, in a cell of 0.91 nm² by 22.5 Å, with a dipole correction. Its k-mesh is 2×2 shifted for structures and 3×3 shifted for energies, which are extrapolated from a Gaussian smearing of 0.2 eV. Each energy had a search for lower electronic states. rev-vdW-DF2's also tested for a magnet, and the other methods have spin only where it found one. Free molecules and solids were relaxed in rev-vdW-DF2 too, in cells and meshes of their own, and each method has one cutoff for them and the slab. Atoms count as bonded within 1.22 times the sum of their covalent radii plus 0.1 Å, and hollows of different stacking aren't told apart. Wavenumbers are with the slab held still, so by the reduced mass the stretch of a bond to one of its atoms is too low, by up to about half where that atom is much the lighter.", "search": "The learned potential PET-MAD relaxed 32 starts, which were made by docking it at random sites. It then tried 16 changes to the lowest. Another learned potential relaxed 96 more starts. DFT relaxed 2 of the proposed structures.", "known_errors": ["Against 9 binding energies of H, O and small molecules on Ru, Rh and Ir, derived from measurements, the mean absolute error was 0.33 eV (29% of the mean size) in rev-vdW-DF2, 0.49 (43%) in r²SCAN+rVV10, 0.33 (29%) in optB88-vdW and 0.29 (25%) in RPBE. In rev-vdW-DF2, all of them were too strong. RPBE's error is mostly that of NH₃ and two alkanes, which it binds too weakly or not at all. In rev-vdW-DF2, 7 differences between them of over 0.2 eV (0.61 on average) were 25% off, and 100% had the right sign. So rev-vdW-DF2 missed our pass mark (0.2 eV and 25%, with differences under 50% off and 85% right in sign). Trends between faces are barely tested. No measured case had a halogen, a precursor or a large ligand, or was on Mo or a compound.", "A random 75 early fragments were searched again, about three times as hard and from another seed. In rev-vdW-DF2 that found a state over 0.1 eV lower (3% of a mean formation energy) in 6 of them, by at most 0.8 eV. The larger ones among them had had about 50 to 65 starts on PET-MAD, where later ones have 112."], "formation_energy_eV": {"reaction": "NH3(g) → NH2* + 0.5 H2(g)", "rev-vdW-DF2": -0.62, "r²SCAN+rVV10": -0.73, "optB88-vdW": -0.66, "RPBE": -0.11, "range": "0.62 eV, 117% of their mean size (0.11 eV without RPBE)", "signs": "agree"}, "in_rev-vdW-DF2": {"bonded": "N to 1 Al and 1 Co", "bonds_to_the_slab_Å": {"N1–Al(s)": [1.94], "N1–Co(s)": [2.0]}, "own_bonds_Å": {"N1–H2": 1.02, "N1–H3": 1.02}, "bader_charge_e": -0.66, "bader_charges_e": {"N1": -1.37, "H2": 0.35, "H3": 0.35}, "work_function_eV": {"clean": 5.0, "with_it": 4.56}, "d_band_centre_of_the_bonded_atoms_when_clean_eV": -0.72, "largest_move_of_a_slab_atom_Å": 0.14, "wavenumbers_cm-1": "166 326 471 599 660 720 1520 3334 3413", "poses_and_their_eV_above_it_on_the_structures_mesh": [["N to 1 Al and 1 Co", 0.0], ["N to 2 Co", 0.15]], "structure_Å": "N1 0.00 0.00 1.51; H2 -0.09 0.86 2.06; H3 -0.11 -0.79 2.15; Al(s) 1.34 -0.12 0.12; Co(s) -1.19 0.00 -0.11"}, "run_times": ["a search for a fragment's poses with the learned potential PET-MAD (67 atoms): 90 s on 16 vCPUs (AMD EPYC).", "relaxations with a learned potential, and not DFT (67 atoms): 7 s on one shared H100.", "rev-vdW-DF2 relaxation of a slab, 3 runs (64 to 67 atoms): 17 to 61 s each on 16 vCPUs (AMD EPYC).", "rev-vdW-DF2 single point on a slab, with a search for lower electronic states, 3 runs (64 to 67 atoms): 11 to 417 s each on 16 vCPUs (AMD EPYC).", "r²SCAN+rVV10 single point on a slab, with a search for lower electronic states, 2 runs (64 to 67 atoms): 62 to 133 s each on 16 vCPUs (AMD EPYC).", "optB88-vdW single point on a slab, with a search for lower electronic states, 2 runs (64 to 67 atoms): 23 to 42 s each on 16 vCPUs (AMD EPYC).", "RPBE single point on a slab, with a search for lower electronic states, 2 runs (64 to 67 atoms): 15 to 32 s each on 16 vCPUs (AMD EPYC).", "rev-vdW-DF2 force constants of an adsorbate by finite differences in the DFT code (67 atoms): 242 s on 16 vCPUs (AMD EPYC)."]}